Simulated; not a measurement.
{"material": "amorphous Be₀.₇Hf₀.₃O₁.₃ on GaN", "family": "amorphous insulators on GaN and silicon carbide", "design": {"channel": "GaN", "host": "Be", "guest": "Hf", "share": 0.3, "nitrogen": 0}, "what": "one periodic stack of amorphous Be₀.₇Hf₀.₃O₁.₃ and GaN(0001), with two interfaces", "formula": "Be40Ga120Hf17H18N120O83", "method": "Quenched from the melt with the learned potential PET-MAD, and partly relaxed in r²SCAN with the channel's inner planes held. The barriers use this stack's line-up, HSE06 edges for the channel, and dielectric-dependent PBE0 edges for the vibrating glass. The channel is two mirrored halves, whose backs are capped with hydrogen and face each other across a gap.", "check_against_measurements": {"summary": "Barriers for holes were compared with 18 photoemission values from three groups, mostly of simple oxides on GaN. A change of insulator within one group's values was 0.63 eV off, against 1.03 eV for predicting no change, but among the metal oxides alone it was hardly better than predicting no change. Barriers for electrons failed the same check (1.6 eV off, no better than no change), and oxynitrides, the interface's own dipole and the other properties are unchecked.", "properties": {"barrier for holes": {"bar": "missed, with an error in a change of 0.63 eV, where 0.5 was allowed and predicting no change gives 1.03", "least_change_taken_as_resolved": "0.65 eV"}}, "failed": {"barrier for electrons": "an error in a change of 1.63 eV, against a bar of 0.50 and 1.60 for predicting no change"}}, "known_limit": "Against 12 measured cases on GaN and SiC, ten of this method's conduction edges were within about 0.8 eV, as often high as low. MgO's was about 3 eV too low, and that of an oxide of Al and Ti 1.5 eV too high. So a change in the barrier for electrons between insulators was no better than predicting none.", "caveats": ["By our own rule, a cell is partly crystallised if its cations' strongest Bragg peak is over half a perfect crystal's. Glassy ones have 0.15 to 0.4 of it, and some lie between.", "The hybrid's gaps of these glasses can miss those of real films by about 2 eV either way. Silica's is 9.9 eV against a measured 8.9 (Afanas'ev and Stesmans, 2000), and MgO's barriers on GaN are 2.3 eV for holes and 0.1 for electrons, against a measured 1.2 and 2.8 (Supardan and colleagues, 2019)."], "quench_ps": 14.4, "partly_crystallised": false, "strongest_bragg_peak_of_the_cations": 0.163, "barriers_ev": {"electrons": 2.771, "holes": 1.187}, "r2scan_gap_at_one_k_point_ev": 2.294, "largest_force_left_ev_angstrom": 0.125, "structure_from_learned_potential": {"lattice_angstrom": [[9.567, 5.524, 0.0], [-9.567, 5.524, 0.0], [0.0, 0.0, 45.084]], "sites_fractional": [["Ga", 0.0131, 0.4997, 0.6247], ["Ga", 0.1624, 0.8336, 0.6216], ["Ga", 0.0003, 0.9954, 0.6207], ["Ga", 0.1657, 0.3323, 0.6166], ["Ga", 0.3322, 0.6773, 0.6238], ["Ga", 0.3383, 0.165, 0.6212], ["Ga", 0.5017, 0.4998, 0.6238], ["Ga", 0.6617, 0.8304, 0.6203], ["Ga", 0.502, 0.9983, 0.6182], ["Ga", 0.6688, 0.3298, 0.6224], ["Ga", 0.8241, 0.6547, 0.6263], ["Ga", 0.8402, 0.1653, 0.6221], ["N", 0.165, 0.6677, 0.6081], ["N", 0.3315, 0.9969, 0.6067], ["N", 0.1695, 0.1665, 0.6081], ["N", 0.3332, 0.5043, 0.6105], ["N", 0.4958, 0.8291, 0.6054], ["N", 0.5041, 0.3354, 0.608], ["N", 0.6665, 0.6634, 0.6086], ["N", 0.8335, 0.9972, 0.6078], ["N", 0.674, 0.1673, 0.6076], ["N", 0.8411, 0.4976, 0.6107], ["N", 0.9903, 0.8238, 0.6084], ["N", 0.0013, 0.3335, 0.6066], ["Ga", 0.1663, 0.6665, 0.565], ["Ga", 0.3325, 0.999, 0.564], ["Ga", 0.1671, 0.1656, 0.5639], ["Ga", 0.3353, 0.5028, 0.565], ["Ga", 0.4991, 0.8323, 0.5635], ["Ga", 0.5011, 0.3342, 0.5649], ["Ga", 0.6677, 0.6662, 0.5652], ["Ga", 0.833, 0.9998, 0.5645], ["Ga", 0.6683, 0.1676, 0.5644], ["Ga", 0.8352, 0.5006, 0.5661], ["Ga", 0.9978, 0.8306, 0.5651], ["Ga", 0.9987, 0.3339, 0.5637], ["N", 0.0, 0.5, 0.5505], ["N", 0.1667, 0.8333, 0.5505], ["N", 0.0, 0.0, 0.5505], ["N", 0.1667, 0.3333, 0.5505], ["N", 0.3333, 0.6667, 0.5505], ["N", 0.3333, 0.1667, 0.5505], ["N", 0.5, 0.5, 0.5505], ["N", 0.6667, 0.8333, 0.5505], ["N", 0.5, 0.0, 0.5505], ["N", 0.6667, 0.3333, 0.5505], ["N", 0.8333, 0.6667, 0.5505], ["N", 0.8333, 0.1667, 0.5505], ["Ga", 0.0, 0.5, 0.5071], ["Ga", 0.1667, 0.8333, 0.5071], ["Ga", 0.0, 0.0, 0.5071], ["Ga", 0.1667, 0.3333, 0.5071], ["Ga", 0.3333, 0.6667, 0.5071], ["Ga", 0.3333, 0.1667, 0.5071], ["Ga", 0.5, 0.5, 0.5071], ["Ga", 0.6667, 0.8333, 0.5071], ["Ga", 0.5, 0.0, 0.5071], ["Ga", 0.6667, 0.3333, 0.5071], ["Ga", 0.8333, 0.6667, 0.5071], ["Ga", 0.8333, 0.1667, 0.5071], ["N", 0.1667, 0.6667, 0.4929], ["N", 0.3333, 1.0, 0.4929], ["N", 0.1667, 0.1667, 0.4929], ["N", 0.3333, 0.5, 0.4929], ["N", 0.5, 0.8333, 0.4929], ["N", 0.5, 0.3333, 0.4929], ["N", 0.6667, 0.6667, 0.4929], ["N", 0.8333, 1.0, 0.4929], ["N", 0.6667, 0.1667, 0.4929], ["N", 0.8333, 0.5, 0.4929], ["N", 0.0, 0.8333, 0.4929], ["N", 1.0, 0.3333, 0.4929], ["Ga", 0.1667, 0.6667, 0.4495], ["Ga", 0.3333, 1.0, 0.4495], ["Ga", 0.1667, 0.1667, 0.4495], ["Ga", 0.3333, 0.5, 0.4495], ["Ga", 0.5, 0.8333, 0.4495], ["Ga", 0.5, 0.3333, 0.4495], ["Ga", 0.6667, 0.6667, 0.4495], ["Ga", 0.8333, 1.0, 0.4495], ["Ga", 0.6667, 0.1667, 0.4495], ["Ga", 0.8333, 0.5, 0.4495], ["Ga", 0.0, 0.8333, 0.4495], ["Ga", 1.0, 0.3333, 0.4495], ["N", 0.0, 0.5, 0.4353], ["N", 0.1667, 0.8333, 0.4353], ["N", 0.0, 0.0, 0.4353], ["N", 0.1667, 0.3333, 0.4353], ["N", 0.3333, 0.6667, 0.4353], ["N", 0.3333, 0.1667, 0.4353], ["N", 0.5, 0.5, 0.4353], ["N", 0.6667, 0.8333, 0.4353], ["N", 0.5, 0.0, 0.4353], ["N", 0.6667, 0.3333, 0.4353], ["N", 0.8333, 0.6667, 0.4353], ["N", 0.8333, 0.1667, 0.4353], ["Ga", 0.0, 0.5, 0.3919], ["Ga", 0.1667, 0.8333, 0.3919], ["Ga", 0.0, 0.0, 0.3919], ["Ga", 0.1667, 0.3333, 0.3919], ["Ga", 0.3333, 0.6667, 0.3919], ["Ga", 0.3333, 0.1667, 0.3919], ["Ga", 0.5, 0.5, 0.3919], ["Ga", 0.6667, 0.8333, 0.3919], ["Ga", 0.5, 0.0, 0.3919], ["Ga", 0.6667, 0.3333, 0.3919], ["Ga", 0.8333, 0.6667, 0.3919], ["Ga", 0.8333, 0.1667, 0.3919], ["N", 0.1667, 0.6667, 0.3777], ["N", 0.3333, 1.0, 0.3777], ["N", 0.1667, 0.1667, 0.3777], ["N", 0.3333, 0.5, 0.3777], ["N", 0.5, 0.8333, 0.3777], ["N", 0.5, 0.3333, 0.3777], ["N", 0.6667, 0.6667, 0.3777], ["N", 0.8333, 1.0, 0.3777], ["N", 0.6667, 0.1667, 0.3777], ["N", 0.8333, 0.5, 0.3777], ["N", 0.0, 0.8333, 0.3777], ["N", 1.0, 0.3333, 0.3777], ["H", 0.3333, 1.0, 0.3551], ["H", 0.1667, 0.1667, 0.3551], ["H", 0.3333, 0.5, 0.3551], ["H", 0.5, 0.8333, 0.3551], ["H", 0.6667, 0.6667, 0.3551], ["H", 0.6667, 0.1667, 0.3551], ["H", 0.8333, 0.5, 0.3551], ["H", 0.0, 0.8333, 0.3551], ["H", 1.0, 0.3333, 0.3551], ["Ga", 0.9917, 0.4958, 0.0001], ["Ga", 0.1656, 0.8286, 0.9996], ["Ga", 0.9953, 0.9996, 0.9987], ["Ga", 0.1632, 0.3291, 0.0005], ["Ga", 0.3328, 0.6653, 0.9981], ["Ga", 0.3206, 0.1585, 0.9998], ["Ga", 0.4997, 0.5013, 0.9992], ["Ga", 0.6703, 0.8323, 0.0011], ["Ga", 0.5011, 0.9969, 0.0077], ["Ga", 0.6615, 0.3337, 0.9994], ["Ga", 0.8317, 0.6666, 0.001], ["Ga", 0.8349, 0.1696, 0.9992], ["N", 0.1629, 0.6625, 0.0136], ["N", 0.3323, 0.9958, 0.0139], ["N", 0.1608, 0.1631, 0.0156], ["N", 0.3312, 0.4986, 0.0131], ["N", 0.5011, 0.8302, 0.0146], ["N", 0.4908, 0.3275, 0.0126], ["N", 0.6651, 0.664, 0.0157], ["N", 0.8321, 0.0037, 0.0146], ["N", 0.6663, 0.1673, 0.014], ["N", 0.8268, 0.4972, 0.0149], ["N", 0.0023, 0.8353, 0.0134], ["N", 0.999, 0.3348, 0.0145], ["Ga", 0.1662, 0.6657, 0.057], ["Ga", 0.3314, 0.9996, 0.0583], ["Ga", 0.1653, 0.1661, 0.0579], ["Ga", 0.3332, 0.4996, 0.0568], ["Ga", 0.5002, 0.8308, 0.0584], ["Ga", 0.4987, 0.333, 0.0567], ["Ga", 0.6665, 0.6659, 0.058], ["Ga", 0.834, 0.0011, 0.0574], ["Ga", 0.6691, 0.1688, 0.0581], ["Ga", 0.8329, 0.5, 0.0577], ["Ga", 0.0002, 0.8341, 0.0571], ["Ga", 0.0004, 0.3338, 0.0575], ["N", 0.0, 0.5, 0.0718], ["N", 0.1667, 0.8333, 0.0718], ["N", 0.0, 0.0, 0.0718], ["N", 0.1667, 0.3333, 0.0718], ["N", 0.3333, 0.6667, 0.0718], ["N", 0.3333, 0.1667, 0.0718], ["N", 0.5, 0.5, 0.0718], ["N", 0.6667, 0.8333, 0.0718], ["N", 0.5, 0.0, 0.0718], ["N", 0.6667, 0.3333, 0.0718], ["N", 0.8333, 0.6667, 0.0718], ["N", 0.8333, 0.1667, 0.0718], ["Ga", 0.0, 0.5, 0.1152], ["Ga", 0.1667, 0.8333, 0.1152], ["Ga", 0.0, 0.0, 0.1152], ["Ga", 0.1667, 0.3333, 0.1152], ["Ga", 0.3333, 0.6667, 0.1152], ["Ga", 0.3333, 0.1667, 0.1152], ["Ga", 0.5, 0.5, 0.1152], ["Ga", 0.6667, 0.8333, 0.1152], ["Ga", 0.5, 0.0, 0.1152], ["Ga", 0.6667, 0.3333, 0.1152], ["Ga", 0.8333, 0.6667, 0.1152], ["Ga", 0.8333, 0.1667, 0.1152], ["N", 0.1667, 0.6667, 0.1294], ["N", 0.3333, 1.0, 0.1294], ["N", 0.1667, 0.1667, 0.1294], ["N", 0.3333, 0.5, 0.1294], ["N", 0.5, 0.8333, 0.1294], ["N", 0.5, 0.3333, 0.1294], ["N", 0.6667, 0.6667, 0.1294], ["N", 0.8333, 1.0, 0.1294], ["N", 0.6667, 0.1667, 0.1294], ["N", 0.8333, 0.5, 0.1294], ["N", 0.0, 0.8333, 0.1294], ["N", 1.0, 0.3333, 0.1294], ["Ga", 0.1667, 0.6667, 0.1728], ["Ga", 0.3333, 1.0, 0.1728], ["Ga", 0.1667, 0.1667, 0.1728], ["Ga", 0.3333, 0.5, 0.1728], ["Ga", 0.5, 0.8333, 0.1728], ["Ga", 0.5, 0.3333, 0.1728], ["Ga", 0.6667, 0.6667, 0.1728], ["Ga", 0.8333, 1.0, 0.1728], ["Ga", 0.6667, 0.1667, 0.1728], ["Ga", 0.8333, 0.5, 0.1728], ["Ga", 0.0, 0.8333, 0.1728], ["Ga", 1.0, 0.3333, 0.1728], ["N", 0.0, 0.5, 0.187], ["N", 0.1667, 0.8333, 0.187], ["N", 0.0, 0.0, 0.187], ["N", 0.1667, 0.3333, 0.187], ["N", 0.3333, 0.6667, 0.187], ["N", 0.3333, 0.1667, 0.187], ["N", 0.5, 0.5, 0.187], ["N", 0.6667, 0.8333, 0.187], ["N", 0.5, 0.0, 0.187], ["N", 0.6667, 0.3333, 0.187], ["N", 0.8333, 0.6667, 0.187], ["N", 0.8333, 0.1667, 0.187], ["Ga", 0.0, 0.5, 0.2304], ["Ga", 0.1667, 0.8333, 0.2304], ["Ga", 0.0, 0.0, 0.2304], ["Ga", 0.1667, 0.3333, 0.2304], ["Ga", 0.3333, 0.6667, 0.2304], ["Ga", 0.3333, 0.1667, 0.2304], ["Ga", 0.5, 0.5, 0.2304], ["Ga", 0.6667, 0.8333, 0.2304], ["Ga", 0.5, 0.0, 0.2304], ["Ga", 0.6667, 0.3333, 0.2304], ["Ga", 0.8333, 0.6667, 0.2304], ["Ga", 0.8333, 0.1667, 0.2304], ["N", 0.1667, 0.6667, 0.2446], ["N", 0.3333, 1.0, 0.2446], ["N", 0.1667, 0.1667, 0.2446], ["N", 0.3333, 0.5, 0.2446], ["N", 0.5, 0.8333, 0.2446], ["N", 0.5, 0.3333, 0.2446], ["N", 0.6667, 0.6667, 0.2446], ["N", 0.8333, 1.0, 0.2446], ["N", 0.6667, 0.1667, 0.2446], ["N", 0.8333, 0.5, 0.2446], ["N", 0.0, 0.8333, 0.2446], ["N", 1.0, 0.3333, 0.2446], ["H", 0.3333, 1.0, 0.2673], ["H", 0.1667, 0.1667, 0.2673], ["H", 0.3333, 0.5, 0.2673], ["H", 0.5, 0.8333, 0.2673], ["H", 0.6667, 0.6667, 0.2673], ["H", 0.6667, 0.1667, 0.2673], ["H", 0.8333, 0.5, 0.2673], ["H", 0.0, 0.8333, 0.2673], ["H", 1.0, 0.3333, 0.2673], ["O", 0.4911, 0.4973, 0.6643], ["Be", 0.4947, 0.8523, 0.6722], ["Be", 0.2502, 0.7233, 0.8356], ["Be", 0.229, 0.9706, 0.9429], ["O", 0.8103, 0.2149, 0.7767], ["O", 0.1574, 0.1676, 0.9126], ["O", 0.1477, 0.6243, 0.9156], ["O", 0.2996, 0.6143, 0.8306], ["Be", 0.4507, 0.7062, 0.7724], ["Be", 0.3408, 0.2311, 0.6863], ["O", 0.0795, 0.4782, 0.663], ["O", 0.1669, 0.4476, 0.7592], ["O", 0.0031, 0.3371, 0.9152], ["O", 0.1592, 0.694, 0.7092], ["Hf", 0.6039, 0.2756, 0.8064], ["Be", 0.9228, 0.0572, 0.675], ["O", 0.4457, 0.3089, 0.809], ["O", 0.5095, 0.6508, 0.7497], ["O", 0.9543, 0.4919, 0.9598], ["Hf", 0.2684, 0.1699, 0.7875], ["O", 0.6167, 0.8283, 0.6584], ["O", 0.2469, 0.9975, 0.9096], ["Hf", 0.9466, 0.6584, 0.729], ["O", 0.5377, 0.0716, 0.8078], ["Hf", 0.6711, 0.9952, 0.7902], ["O", 0.096, 0.7661, 0.7634], ["Be", 0.3898, 0.9911, 0.8238], ["O", 0.8182, 0.5118, 0.9117], ["O", 0.1764, 0.8169, 0.9563], ["Be", 0.6463, 0.1959, 0.8781], ["O", 0.8478, 0.5646, 0.8522], ["O", 0.9784, 0.7831, 0.901], ["Be", 0.0564, 0.9002, 0.6781], ["O", 0.3467, 0.6955, 0.9591], ["Be", 0.9487, 0.2972, 0.8789], ["O", 0.1027, 0.6588, 0.8232], ["Be", 0.4973, 0.336, 0.863], ["O", 0.6131, 0.2025, 0.912], ["O", 0.9377, 0.5011, 0.759], ["O", 0.9795, 0.0152, 0.9579], ["O", 0.1377, 0.2868, 0.9606], ["Hf", 0.1198, 0.5698, 0.7811], ["O", 0.2864, 0.0405, 0.8202], ["O", 0.5354, 0.5404, 0.9595], ["Hf", 0.519, 0.1352, 0.687], ["O", 0.5848, 0.2727, 0.7606], ["Be", 0.4865, 0.1113, 0.7585], ["Be", 0.7884, 0.4, 0.8531], ["O", 0.5347, 0.8499, 0.707], ["O", 0.0123, 0.9969, 0.6614], ["O", 0.6535, 0.3165, 0.9592], ["Be", 0.3606, 0.463, 0.6823], ["O", 0.5324, 0.7905, 0.8007], ["O", 0.8178, 0.3124, 0.8782], ["O", 0.102, 0.4182, 0.8671], ["O", 0.7078, 0.8282, 0.9622], ["Be", 0.6376, 0.6311, 0.736], ["Hf", 0.777, 0.6526, 0.882], ["Be", 0.6892, 0.6838, 0.9501], ["O", 0.3239, 0.0433, 0.7622], ["O", 0.2845, 0.451, 0.9017], ["O", 0.0139, 0.857, 0.7107], ["O", 0.5204, 0.9978, 0.6581], ["Be", 0.1317, 0.1429, 0.9478], ["Be", 0.7582, 0.4574, 0.6795], ["O", 0.3404, 0.3115, 0.7535], ["Hf", 0.7505, 0.9651, 0.8729], ["Be", 0.0364, 0.8351, 0.7853], ["Be", 0.2432, 0.7081, 0.9413], ["Be", 0.6205, 0.9809, 0.7288], ["Be", 0.4964, 0.3398, 0.7365], ["O", 0.5965, 0.4834, 0.721], ["O", 0.0385, 0.9771, 0.7813], ["O", 0.5459, 0.7998, 0.8598], ["Be", 0.9941, 0.3293, 0.6778], ["O", 0.8531, 0.2056, 0.9587], ["O", 0.7354, 0.9591, 0.7518], ["O", 0.9213, 0.1868, 0.6601], ["O", 0.8147, 0.7171, 0.747], ["O", 0.3465, 0.9469, 0.7017], ["Be", 0.1474, 0.4822, 0.8361], ["O", 0.0497, 0.404, 0.81], ["O", 0.9605, 0.7801, 0.8148], ["O", 0.4348, 0.2266, 0.711], ["O", 0.6712, 0.3143, 0.6635], ["O", 0.6774, 0.1443, 0.7137], ["O", 0.8254, 0.9637, 0.6989], ["Be", 0.1511, 0.4861, 0.9031], ["Be", 0.4941, 0.9057, 0.8614], ["Be", 0.215, 0.602, 0.687], ["O", 0.8106, 0.0033, 0.8189], ["O", 0.3641, 0.1556, 0.6605], ["O", 0.1366, 0.8365, 0.6618], ["Be", 0.2398, 0.1022, 0.8459], ["O", 0.2556, 0.3072, 0.6875], ["O", 0.9468, 0.1534, 0.8682], ["Be", 0.0049, 0.2689, 0.9454], ["O", 0.3225, 0.5547, 0.7019], ["Hf", 0.4697, 0.4858, 0.9162], ["O", 0.3591, 0.8709, 0.8448], ["O", 0.5143, 0.9861, 0.7532], ["Be", 0.9673, 0.6609, 0.831], ["O", 0.3347, 0.2258, 0.8694], ["O", 0.7896, 0.9746, 0.9135], ["O", 0.4332, 0.29, 0.9233], ["O", 0.2452, 0.0934, 0.9624], ["O", 0.817, 0.827, 0.8588], ["O", 0.8027, 0.3647, 0.8192], ["O", 0.6319, 0.696, 0.7033], ["Hf", 0.9687, 0.9627, 0.8271], ["Hf", 0.8375, 0.3106, 0.7352], ["Be", 0.4649, 0.7219, 0.8315], ["O", 0.0617, 0.1334, 0.7357], ["Be", 0.4835, 0.6834, 0.7169], ["O", 0.1001, 0.9965, 0.8628], ["Be", 0.5472, 0.2598, 0.9333], ["O", 0.3239, 0.7337, 0.6639], ["O", 0.3152, 0.7214, 0.7673], ["O", 0.6633, 0.6668, 0.9153], ["Be", 0.1061, 0.925, 0.8918], ["Hf", 0.9789, 0.6579, 0.9342], ["O", 0.6023, 0.2866, 0.8544], ["O", 0.7689, 0.5937, 0.6664], ["Hf", 0.1572, 0.2562, 0.8754], ["O", 0.1531, 0.1736, 0.8253], ["Be", 0.6749, 0.8405, 0.6904], ["Be", 0.6213, 0.5648, 0.6879], ["Hf", 0.2948, 0.8626, 0.7423], ["Be", 0.2388, 0.8146, 0.6827], ["Hf", 0.1927, 0.334, 0.7304], ["Be", 0.8938, 0.3179, 0.8031], ["O", 0.8367, 0.6789, 0.9601], ["O", 0.8405, 0.4671, 0.7076], ["O", 0.9945, 0.321, 0.712], ["O", 0.6192, 0.0478, 0.8684], ["Be", 0.3028, 0.1628, 0.9058], ["Hf", 0.9073, 0.9405, 0.7372], ["Be", 0.8281, 0.9484, 0.944], ["Hf", 0.8089, 0.3319, 0.9283], ["O", 0.5627, 0.4857, 0.8759]]}, "structure_after_r2scan": {"lattice_angstrom": [[9.567, 5.524, 0.0], [-9.567, 5.524, 0.0], [0.0, 0.0, 45.084]], "sites_fractional": [["Ga", 0.0152, 0.5011, 0.6246], ["Ga", 0.1644, 0.8354, 0.622], ["Ga", 0.0024, 0.9971, 0.621], ["Ga", 0.1666, 0.3335, 0.6177], ["Ga", 0.334, 0.6793, 0.6242], ["Ga", 0.3401, 0.1667, 0.6215], ["Ga", 0.5036, 0.5015, 0.6241], ["Ga", 0.664, 0.8324, 0.6206], ["Ga", 0.5036, 0.0002, 0.6189], ["Ga", 0.6702, 0.3314, 0.6228], ["Ga", 0.8261, 0.6563, 0.6265], ["Ga", 0.8415, 0.1666, 0.6221], ["N", 0.1674, 0.67, 0.6082], ["N", 0.3334, 0.9984, 0.6069], ["N", 0.1713, 0.1683, 0.6082], ["N", 0.3345, 0.5057, 0.6107], ["N", 0.4979, 0.8314, 0.6058], ["N", 0.5059, 0.3373, 0.6081], ["N", 0.6683, 0.6651, 0.6088], ["N", 0.8358, 0.9989, 0.6078], ["N", 0.6751, 0.1688, 0.6077], ["N", 0.8424, 0.499, 0.6107], ["N", 0.9924, 0.8255, 0.6086], ["N", 0.0027, 0.3348, 0.6065], ["Ga", 0.1666, 0.6669, 0.5652], ["Ga", 0.3328, 0.9991, 0.5643], ["Ga", 0.1674, 0.1661, 0.5643], ["Ga", 0.3352, 0.5028, 0.5654], ["Ga", 0.4992, 0.8326, 0.5638], ["Ga", 0.5014, 0.3344, 0.5651], ["Ga", 0.6678, 0.6663, 0.5655], ["Ga", 0.8332, 0.9999, 0.5647], ["Ga", 0.6683, 0.1677, 0.5647], ["Ga", 0.8354, 0.5007, 0.5663], ["Ga", 0.9979, 0.8307, 0.5653], ["Ga", 0.9991, 0.334, 0.5638], ["N", 0.0, 0.5, 0.5505], ["N", 0.1667, 0.8333, 0.5505], ["N", 0.0, 0.0, 0.5505], ["N", 0.1667, 0.3333, 0.5505], ["N", 0.3333, 0.6667, 0.5505], ["N", 0.3333, 0.1667, 0.5505], ["N", 0.5, 0.5, 0.5505], ["N", 0.6667, 0.8333, 0.5505], ["N", 0.5, 0.0, 0.5505], ["N", 0.6667, 0.3333, 0.5505], ["N", 0.8333, 0.6667, 0.5505], ["N", 0.8333, 0.1667, 0.5505], ["Ga", 0.0, 0.5, 0.5071], ["Ga", 0.1667, 0.8333, 0.5071], ["Ga", 0.0, 0.0, 0.5071], ["Ga", 0.1667, 0.3333, 0.5071], ["Ga", 0.3333, 0.6667, 0.5071], ["Ga", 0.3333, 0.1667, 0.5071], ["Ga", 0.5, 0.5, 0.5071], ["Ga", 0.6667, 0.8333, 0.5071], ["Ga", 0.5, 0.0, 0.5071], ["Ga", 0.6667, 0.3333, 0.5071], ["Ga", 0.8333, 0.6667, 0.5071], ["Ga", 0.8333, 0.1667, 0.5071], ["N", 0.1667, 0.6667, 0.4929], ["N", 0.3333, 1.0, 0.4929], ["N", 0.1667, 0.1667, 0.4929], ["N", 0.3333, 0.5, 0.4929], ["N", 0.5, 0.8333, 0.4929], ["N", 0.5, 0.3333, 0.4929], ["N", 0.6667, 0.6667, 0.4929], ["N", 0.8333, 1.0, 0.4929], ["N", 0.6667, 0.1667, 0.4929], ["N", 0.8333, 0.5, 0.4929], ["N", 0.0, 0.8333, 0.4929], ["N", 1.0, 0.3333, 0.4929], ["Ga", 0.1667, 0.6667, 0.4495], ["Ga", 0.3333, 1.0, 0.4495], ["Ga", 0.1667, 0.1667, 0.4495], ["Ga", 0.3333, 0.5, 0.4495], ["Ga", 0.5, 0.8333, 0.4495], ["Ga", 0.5, 0.3333, 0.4495], ["Ga", 0.6667, 0.6667, 0.4495], ["Ga", 0.8333, 1.0, 0.4495], ["Ga", 0.6667, 0.1667, 0.4495], ["Ga", 0.8333, 0.5, 0.4495], ["Ga", 0.0, 0.8333, 0.4495], ["Ga", 1.0, 0.3333, 0.4495], ["N", 0.0, 0.5, 0.4353], ["N", 0.1667, 0.8333, 0.4353], ["N", 0.0, 0.0, 0.4353], ["N", 0.1667, 0.3333, 0.4353], ["N", 0.3333, 0.6667, 0.4353], ["N", 0.3333, 0.1667, 0.4353], ["N", 0.5, 0.5, 0.4353], ["N", 0.6667, 0.8333, 0.4353], ["N", 0.5, 0.0, 0.4353], ["N", 0.6667, 0.3333, 0.4353], ["N", 0.8333, 0.6667, 0.4353], ["N", 0.8333, 0.1667, 0.4353], ["Ga", 0.0, 0.5, 0.3919], ["Ga", 0.1667, 0.8333, 0.3919], ["Ga", 0.0, 0.0, 0.3919], ["Ga", 0.1667, 0.3333, 0.3919], ["Ga", 0.3333, 0.6667, 0.3919], ["Ga", 0.3333, 0.1667, 0.3919], ["Ga", 0.5, 0.5, 0.3919], ["Ga", 0.6667, 0.8333, 0.3919], ["Ga", 0.5, 0.0, 0.3919], ["Ga", 0.6667, 0.3333, 0.3919], ["Ga", 0.8333, 0.6667, 0.3919], ["Ga", 0.8333, 0.1667, 0.3919], ["N", 0.1667, 0.6667, 0.3777], ["N", 0.3333, 1.0, 0.3777], ["N", 0.1667, 0.1667, 0.3777], ["N", 0.3333, 0.5, 0.3777], ["N", 0.5, 0.8333, 0.3777], ["N", 0.5, 0.3333, 0.3777], ["N", 0.6667, 0.6667, 0.3777], ["N", 0.8333, 1.0, 0.3777], ["N", 0.6667, 0.1667, 0.3777], ["N", 0.8333, 0.5, 0.3777], ["N", 0.0, 0.8333, 0.3777], ["N", 1.0, 0.3333, 0.3777], ["H", 0.3333, 1.0, 0.3551], ["H", 0.1667, 0.1667, 0.3551], ["H", 0.3333, 0.5, 0.3551], ["H", 0.5, 0.8333, 0.3551], ["H", 0.6667, 0.6667, 0.3551], ["H", 0.6667, 0.1667, 0.3551], ["H", 0.8333, 0.5, 0.3551], ["H", 0.0, 0.8333, 0.3551], ["H", 1.0, 0.3333, 0.3551], ["Ga", 0.992, 0.4977, 1.0], ["Ga", 0.1659, 0.8304, 0.9995], ["Ga", 0.9956, 0.0012, 0.9984], ["Ga", 0.1634, 0.3308, 0.0005], ["Ga", 0.3324, 0.6668, 0.9982], ["Ga", 0.3211, 0.1604, 0.9997], ["Ga", 0.5002, 0.5032, 0.9991], ["Ga", 0.6708, 0.8339, 0.0008], ["Ga", 0.5016, 0.9986, 0.0073], ["Ga", 0.6614, 0.3347, 0.9992], ["Ga", 0.8319, 0.6676, 0.0009], ["Ga", 0.8355, 0.1718, 0.999], ["N", 0.163, 0.6644, 0.0137], ["N", 0.3327, 0.9975, 0.0138], ["N", 0.161, 0.1644, 0.0155], ["N", 0.3318, 0.5002, 0.0131], ["N", 0.5015, 0.8317, 0.0145], ["N", 0.4913, 0.3292, 0.0127], ["N", 0.6658, 0.6658, 0.0157], ["N", 0.8328, 0.0055, 0.0145], ["N", 0.6669, 0.1689, 0.0139], ["N", 0.8266, 0.4982, 0.0149], ["N", 0.0026, 0.8368, 0.0134], ["N", 0.9994, 0.3367, 0.0146], ["Ga", 0.166, 0.6659, 0.057], ["Ga", 0.3314, 0.9997, 0.0581], ["Ga", 0.1652, 0.1662, 0.0577], ["Ga", 0.3332, 0.4998, 0.0567], ["Ga", 0.5004, 0.831, 0.0581], ["Ga", 0.4987, 0.3332, 0.0566], ["Ga", 0.6666, 0.6661, 0.0579], ["Ga", 0.834, 0.0013, 0.0572], ["Ga", 0.6692, 0.169, 0.0579], ["Ga", 0.8327, 0.5001, 0.0576], ["Ga", 0.0003, 0.8344, 0.0569], ["Ga", 0.0004, 0.3341, 0.0574], ["N", 0.0, 0.5, 0.0718], ["N", 0.1667, 0.8333, 0.0718], ["N", 0.0, 0.0, 0.0718], ["N", 0.1667, 0.3333, 0.0718], ["N", 0.3333, 0.6667, 0.0718], ["N", 0.3333, 0.1667, 0.0718], ["N", 0.5, 0.5, 0.0718], ["N", 0.6667, 0.8333, 0.0718], ["N", 0.5, 0.0, 0.0718], ["N", 0.6667, 0.3333, 0.0718], ["N", 0.8333, 0.6667, 0.0718], ["N", 0.8333, 0.1667, 0.0718], ["Ga", 0.0, 0.5, 0.1152], ["Ga", 0.1667, 0.8333, 0.1152], ["Ga", 0.0, 0.0, 0.1152], ["Ga", 0.1667, 0.3333, 0.1152], ["Ga", 0.3333, 0.6667, 0.1152], ["Ga", 0.3333, 0.1667, 0.1152], ["Ga", 0.5, 0.5, 0.1152], ["Ga", 0.6667, 0.8333, 0.1152], ["Ga", 0.5, 0.0, 0.1152], ["Ga", 0.6667, 0.3333, 0.1152], ["Ga", 0.8333, 0.6667, 0.1152], ["Ga", 0.8333, 0.1667, 0.1152], ["N", 0.1667, 0.6667, 0.1294], ["N", 0.3333, 1.0, 0.1294], ["N", 0.1667, 0.1667, 0.1294], ["N", 0.3333, 0.5, 0.1294], ["N", 0.5, 0.8333, 0.1294], ["N", 0.5, 0.3333, 0.1294], ["N", 0.6667, 0.6667, 0.1294], ["N", 0.8333, 1.0, 0.1294], ["N", 0.6667, 0.1667, 0.1294], ["N", 0.8333, 0.5, 0.1294], ["N", 0.0, 0.8333, 0.1294], ["N", 1.0, 0.3333, 0.1294], ["Ga", 0.1667, 0.6667, 0.1728], ["Ga", 0.3333, 1.0, 0.1728], ["Ga", 0.1667, 0.1667, 0.1728], ["Ga", 0.3333, 0.5, 0.1728], ["Ga", 0.5, 0.8333, 0.1728], ["Ga", 0.5, 0.3333, 0.1728], ["Ga", 0.6667, 0.6667, 0.1728], ["Ga", 0.8333, 1.0, 0.1728], ["Ga", 0.6667, 0.1667, 0.1728], ["Ga", 0.8333, 0.5, 0.1728], ["Ga", 0.0, 0.8333, 0.1728], ["Ga", 1.0, 0.3333, 0.1728], ["N", 0.0, 0.5, 0.187], ["N", 0.1667, 0.8333, 0.187], ["N", 0.0, 0.0, 0.187], ["N", 0.1667, 0.3333, 0.187], ["N", 0.3333, 0.6667, 0.187], ["N", 0.3333, 0.1667, 0.187], ["N", 0.5, 0.5, 0.187], ["N", 0.6667, 0.8333, 0.187], ["N", 0.5, 0.0, 0.187], ["N", 0.6667, 0.3333, 0.187], ["N", 0.8333, 0.6667, 0.187], ["N", 0.8333, 0.1667, 0.187], ["Ga", 0.0, 0.5, 0.2304], ["Ga", 0.1667, 0.8333, 0.2304], ["Ga", 0.0, 0.0, 0.2304], ["Ga", 0.1667, 0.3333, 0.2304], ["Ga", 0.3333, 0.6667, 0.2304], ["Ga", 0.3333, 0.1667, 0.2304], ["Ga", 0.5, 0.5, 0.2304], ["Ga", 0.6667, 0.8333, 0.2304], ["Ga", 0.5, 0.0, 0.2304], ["Ga", 0.6667, 0.3333, 0.2304], ["Ga", 0.8333, 0.6667, 0.2304], ["Ga", 0.8333, 0.1667, 0.2304], ["N", 0.1667, 0.6667, 0.2446], ["N", 0.3333, 1.0, 0.2446], ["N", 0.1667, 0.1667, 0.2446], ["N", 0.3333, 0.5, 0.2446], ["N", 0.5, 0.8333, 0.2446], ["N", 0.5, 0.3333, 0.2446], ["N", 0.6667, 0.6667, 0.2446], ["N", 0.8333, 1.0, 0.2446], ["N", 0.6667, 0.1667, 0.2446], ["N", 0.8333, 0.5, 0.2446], ["N", 0.0, 0.8333, 0.2446], ["N", 1.0, 0.3333, 0.2446], ["H", 0.3333, 1.0, 0.2673], ["H", 0.1667, 0.1667, 0.2673], ["H", 0.3333, 0.5, 0.2673], ["H", 0.5, 0.8333, 0.2673], ["H", 0.6667, 0.6667, 0.2673], ["H", 0.6667, 0.1667, 0.2673], ["H", 0.8333, 0.5, 0.2673], ["H", 0.0, 0.8333, 0.2673], ["H", 1.0, 0.3333, 0.2673], ["O", 0.4962, 0.5012, 0.6646], ["Be", 0.5006, 0.8581, 0.6726], ["Be", 0.2569, 0.7296, 0.8352], ["Be", 0.2298, 0.9749, 0.9428], ["O", 0.8191, 0.2218, 0.7765], ["O", 0.1589, 0.1734, 0.9126], ["O", 0.1502, 0.6306, 0.9154], ["O", 0.3053, 0.6201, 0.83], ["Be", 0.4584, 0.714, 0.7725], ["Be", 0.3453, 0.2354, 0.6861], ["O", 0.0857, 0.4812, 0.6624], ["O", 0.1641, 0.4487, 0.7581], ["O", 0.0063, 0.3443, 0.9153], ["O", 0.1649, 0.6977, 0.7093], ["Hf", 0.6102, 0.2948, 0.8062], ["Be", 0.9277, 0.0614, 0.6752], ["O", 0.4463, 0.318, 0.8094], ["O", 0.5173, 0.6568, 0.7501], ["O", 0.9571, 0.4965, 0.9599], ["Hf", 0.269, 0.175, 0.7875], ["O", 0.6242, 0.836, 0.6588], ["O", 0.2471, 0.0021, 0.9097], ["Hf", 0.9513, 0.6618, 0.7292], ["O", 0.5368, 0.0876, 0.8046], ["Hf", 0.6788, 0.0037, 0.7901], ["O", 0.1012, 0.7702, 0.7637], ["Be", 0.393, 0.0016, 0.8227], ["O", 0.8188, 0.5149, 0.9122], ["O", 0.1775, 0.8213, 0.9564], ["Be", 0.6476, 0.2007, 0.8775], ["O", 0.851, 0.5688, 0.8528], ["O", 0.9789, 0.7875, 0.9012], ["Be", 0.0606, 0.9037, 0.6784], ["O", 0.3459, 0.6984, 0.9593], ["Be", 0.9522, 0.305, 0.8789], ["O", 0.1057, 0.6578, 0.8245], ["Be", 0.4972, 0.3397, 0.8627], ["O", 0.613, 0.2035, 0.9116], ["O", 0.9422, 0.5061, 0.7591], ["O", 0.9804, 0.0186, 0.9578], ["O", 0.1383, 0.2903, 0.9607], ["Hf", 0.1262, 0.5749, 0.7808], ["O", 0.287, 0.0474, 0.8205], ["O", 0.5373, 0.5423, 0.9596], ["Hf", 0.5239, 0.1396, 0.6882], ["O", 0.5865, 0.277, 0.7609], ["Be", 0.494, 0.1105, 0.7647], ["Be", 0.7931, 0.4051, 0.8532], ["O", 0.5417, 0.8558, 0.7073], ["O", 0.0151, 0.9989, 0.6617], ["O", 0.6523, 0.315, 0.9591], ["Be", 0.3647, 0.4672, 0.6822], ["O", 0.5389, 0.8002, 0.8006], ["O", 0.8199, 0.3177, 0.8784], ["O", 0.1043, 0.4271, 0.8671], ["O", 0.709, 0.8304, 0.962], ["Be", 0.6448, 0.636, 0.7363], ["Hf", 0.7778, 0.658, 0.8816], ["Be", 0.6906, 0.6858, 0.9501], ["O", 0.3293, 0.0479, 0.7633], ["O", 0.2868, 0.4575, 0.9019], ["O", 0.0201, 0.8625, 0.7111], ["O", 0.5255, 0.0034, 0.6587], ["Be", 0.1327, 0.1473, 0.9476], ["Be", 0.7643, 0.4618, 0.6796], ["O", 0.3449, 0.3179, 0.7538], ["Hf", 0.7537, 0.9724, 0.8725], ["Be", 0.0398, 0.8368, 0.7856], ["Be", 0.2449, 0.7137, 0.9411], ["Be", 0.6263, 0.9871, 0.7292], ["Be", 0.5045, 0.3431, 0.7368], ["O", 0.6047, 0.4883, 0.7213], ["O", 0.0411, 0.9782, 0.7814], ["O", 0.5483, 0.8045, 0.8597], ["Be", 0.0009, 0.3329, 0.6772], ["O", 0.8552, 0.21, 0.9586], ["O", 0.7422, 0.9639, 0.7523], ["O", 0.9264, 0.1899, 0.6597], ["O", 0.82, 0.7206, 0.7475], ["O", 0.351, 0.9515, 0.7021], ["Be", 0.1487, 0.4927, 0.8361], ["O", 0.0556, 0.4088, 0.8097], ["O", 0.965, 0.7817, 0.8152], ["O", 0.4384, 0.2323, 0.711], ["O", 0.6754, 0.3184, 0.6638], ["O", 0.6834, 0.1498, 0.7145], ["O", 0.8325, 0.9709, 0.6996], ["Be", 0.154, 0.4936, 0.9026], ["Be", 0.4985, 0.9116, 0.86], ["Be", 0.223, 0.6087, 0.6875], ["O", 0.815, 0.0099, 0.8195], ["O", 0.3683, 0.1588, 0.6605], ["O", 0.1401, 0.8391, 0.6622], ["Be", 0.2394, 0.108, 0.8459], ["O", 0.2586, 0.3108, 0.6869], ["O", 0.9495, 0.1615, 0.869], ["Be", 0.0073, 0.2764, 0.9454], ["O", 0.3301, 0.5603, 0.7021], ["Hf", 0.4722, 0.4909, 0.9159], ["O", 0.3661, 0.8797, 0.8428], ["O", 0.52, 0.9885, 0.7538], ["Be", 0.9714, 0.6635, 0.8317], ["O", 0.3352, 0.2304, 0.8695], ["O", 0.7899, 0.9786, 0.9133], ["O", 0.4351, 0.2947, 0.923], ["O", 0.2463, 0.0976, 0.9623], ["O", 0.8191, 0.8327, 0.8588], ["O", 0.8085, 0.3701, 0.8195], ["O", 0.6403, 0.7025, 0.7035], ["Hf", 0.9714, 0.9653, 0.8271], ["Hf", 0.8475, 0.316, 0.7351], ["Be", 0.4694, 0.7276, 0.831], ["O", 0.0679, 0.1395, 0.7377], ["Be", 0.4915, 0.6894, 0.7173], ["O", 0.1009, 0.9996, 0.8629], ["Be", 0.5476, 0.2617, 0.9328], ["O", 0.3299, 0.7387, 0.6641], ["O", 0.321, 0.7257, 0.7671], ["O", 0.6665, 0.6708, 0.9155], ["Be", 0.107, 0.9285, 0.8917], ["Hf", 0.98, 0.6615, 0.9338], ["O", 0.604, 0.2918, 0.8543], ["O", 0.774, 0.5978, 0.6667], ["Hf", 0.159, 0.2636, 0.8754], ["O", 0.1538, 0.1776, 0.8256], ["Be", 0.6821, 0.8476, 0.6909], ["Be", 0.6272, 0.5698, 0.6882], ["Hf", 0.3022, 0.871, 0.7429], ["Be", 0.2427, 0.8188, 0.6833], ["Hf", 0.199, 0.3383, 0.7303], ["Be", 0.8993, 0.3239, 0.8031], ["O", 0.8376, 0.6811, 0.9603], ["O", 0.848, 0.4713, 0.7075], ["O", 0.0003, 0.3224, 0.711], ["O", 0.6226, 0.0549, 0.8667], ["Be", 0.3027, 0.1677, 0.9055], ["Hf", 0.9138, 0.9447, 0.7378], ["Be", 0.8288, 0.9508, 0.9436], ["Hf", 0.8094, 0.3348, 0.928], ["O", 0.5641, 0.4899, 0.8756]]}, "definitions": "The barrier for holes is the channel's valence edge less the insulator's, and that for electrons is the insulator's conduction edge less the channel's. By our own rule, the glass's valence edge passes over one filled level for every 20 anions, which in oxides usually puts it 0.2 to 0.7 eV under the highest, and with nitrogen can put it further. Its conduction edge passes over up to as many empty levels that are spread over fewer than ten atoms.", "run_times": ["r²SCAN and HSE06 on the channel's crystal (4 atoms): 11 s on 16 vCPUs (Intel Xeon).", "melt, quench and vibrations of the glass with PET-MAD, 6 runs (124 atoms): 1,548 to 3,564 s each on 4 vCPUs (AMD EPYC, Intel Xeon).", "r²SCAN relaxation of the glass in the DFT code, 6 runs (124 atoms): 141 to 421 s each on 16 vCPUs (AMD EPYC, Intel Xeon).", "levels of the glass in the DFT code, once with HSE06 and twice with dielectric-dependent PBE0, 6 runs (124 atoms): 295 to 444 s each on 16 vCPUs (AMD EPYC).", "melt and quench of the insulator on the channel with PET-MAD, 10 runs (308 atoms): 1,004 to 3,912 s each on 16 vCPUs (AMD EPYC, Intel Xeon).", "r²SCAN relaxation of the stack in the DFT code, 10 runs (398 atoms): 371 to 1,036 s each on 16 vCPUs (AMD EPYC, Intel Xeon)."]}